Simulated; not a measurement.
{"formula": "Ca9Ge3N2", "space_group": "P-3m1", "property": "surface energy and work function", "of": {"face": "(1 0 -1 0)", "termination": "half a plane of CaGe, with 2 Ca at 1.02 Å beneath it as cut"}, "method": {"name": "r²SCAN on a slab", "program": "dft", "known_error": "In our r²SCAN tests on four faces of Fe and Ni, work functions were 0.25 to 1.0 eV too low, and Fe's mean surface energy matched measurement; other magnets' are untested."}, "notes": ["The slab was started in the crystal's magnetic order, and no other was tried at the face.", "The surface stress is rough: in our test on one face of a metal, it went from 0.8 to 1.9 N/m with the mesh and the thickness.", "The cut leaves half of one plane on each side, and a face that ends in a whole plane can have very different values.", "The cut breaks 17.6 Ca–Ge (3.38 to 3.45 Å) and 1.8 Ca–N (2.41 Å) bonds per nm², for the two new faces together.", "The slab is bare and stoichiometric. A learned potential (PET-OMat) chose its cut and starting positions, from which r²SCAN relaxed it, with its middle held. A reconstruction may have been missed, and no other thickness was tried.", "The remaining notes are on the crystal's structure and ground state.", "r²SCAN can give a metal moments that are too large, or that the real one lacks, and can choose the wrong order."], "values": {"surface_energy_J_per_m2": 0.79, "work_function_eV": 3.12, "tensile_surface_stress_averaged_over_directions_N_per_m": 0.0, "outer_atoms_move_out_from_slab_middle_A": {"Ca": -0.3, "Ge": -0.37}}, "structure": {"cell": {"a": 6.795, "c": 8.347}, "sites": [["Ca", "3e", 0.5, 0, 0], ["Ca", "6i", 0.1733, 0.8267, 0.3235], ["Ge", "1a", 0, 0, 0], ["Ge", "2d", "1/3", "2/3", 0.66], ["N", "2d", "1/3", "2/3", 0.168]], "relaxed_in": "r²SCAN", "starting_structure": "a calculated one from the Alexandria database", "slab": {"atoms": 56, "thickness_A": 11.8, "surface_cell": {"a": 6.79, "b": 16.69, "gamma": 90.0}}}, "ground_state": {"method": "r²SCAN", "program": "dft", "energy_above_hull_meV_per_atom": 1, "magnetic_order": "ferromagnetic"}, "notes_on_the_results": {"notes": ["Another cut of this face gives 0.78 J/m², as the mean of its two sides."]}, "run_times": {"this_property": ["The learned potential PET-OMat, first guess at the structure, which DFT may not use (14 atoms): 7 s on 4 vCPUs (Intel Xeon).", "The learned potential PET-OMat, screening and relaxations of candidate slabs, 4 runs (at most 96 atoms): from 48 s (1 face) to 5.3 min (12 faces) on 16 vCPUs, summing to 8.6 min.", "r²SCAN relaxation in a fixed cell, 4 runs (spin-polarised, cell with vacuum, 5 steps): from 97 s (28 atoms, 36 k-points) to 11 min (42 atoms, 36 k-points) on 16 vCPUs (Intel Xeon), summing to 21 min.", "r²SCAN single point, 8 runs (spin-polarised): from 24 s (14 atoms, 8×8×8 k-mesh) to 8.7 min (28 atoms, 384 k-points) on 16 vCPUs, summing to 36 min.", "Together these used 17 vCPU-hours.", "These runs were for 4 cuts of its faces together."]}}